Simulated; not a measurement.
{"formula": "Ni4Rh5", "space_group": "I4/mmm", "property": "plasma frequency and Fermi velocity", "method": {"name": "r²SCAN", "program": "The DFT code and BoltzTraP2 26.3.1", "known_error": "In our tests on 28 metals, its plasma frequencies missed the measured ones by 13% in the median and were mostly too high, most of all in the magnets Fe and FeSn, at 1.7 and 2.6 times the measured."}, "notes": ["BoltzTraP2 interpolated the bands from 1170 irreducible k-points. The sums over the Fermi surface are at 300 K, without spin–orbit coupling. The plasma frequency is Drude's, unscreened. All electrons are taken to have one mean free path λ, which isn't calculated. Correlations that make electrons heavier are left out.", "These are the figures of the magnetic order that is given, and can change much with that order.", "The remaining notes are on the crystal's structure and ground state.", "r²SCAN can give a metal moments that are too large, or that the real one lacks, and can choose the wrong order."], "caution": "The crystal's structure or ground state is in some doubt; see the notes after the results.", "values": {"plasma_frequency_eV": 5.36, "rms_fermi_velocity_1e5_m_per_s": 3.82, "resistivity_times_mean_free_path_1e-16_ohm_m2": 7.76, "lowest_plasma_frequency_eV": 5.15, "highest_plasma_frequency_eV": 5.75, "resistivity_times_mean_free_path_along_best_axis_1e-16_ohm_m2": 6.74, "resistivity_times_mean_free_path_along_worst_axis_1e-16_ohm_m2": 8.39, "spin_polarisation_of_current_percent": 18}, "structure": {"cell": {"a": 7.831, "c": 3.703}, "sites": [["Ni", "8i", 0.3387, 0, 0], ["Rh", "2a", 0, 0, 0], ["Rh", "8h", 0.3306, 0.3306, 0]], "relaxed_in": "r²SCAN", "starting_structure": "a calculated one from the Alexandria database"}, "ground_state": {"method": "r²SCAN", "program": "dft", "energy_above_hull_meV_per_atom": 39, "magnetic_order": "ferromagnetic"}, "notes_on_the_results": {"notes": ["The plasma frequency is 5.15 eV in the ab plane and 5.75 along c, with a root mean square of 5.36.", "The resistivity times λ is 8.39 × 10⁻¹⁶ Ω m² in the ab plane and 6.74 along c, with a harmonic mean of 7.76.", "The mean plasma frequency is 4.11 eV for the majority spin and 3.44 eV for the minority spin, which add in squares. In these sums the two spins have 0.31 and 0.64 states per eV and atom, with root-mean-square velocities of 5.11 and 2.99 × 10⁵ m/s. With one relaxation time, the current's spin polarisation is 18%, in favour of the majority spin.", "The remaining notes are on the crystal's structure and ground state.", "The ground state leaves out spin–orbit coupling, which is strong on Rh, and can change or remove the moments, and with them the order and any gap."]}, "run_times": {"this_property": ["r²SCAN single point with band energies, 10 runs (9 atoms, 1,029 k-points, spin-polarised): from 19 s (bands at 78 k-points) to 69 s (bands at 320 k-points) on 16 vCPUs (Intel Xeon), summing to 6.4 min.", "BoltzTraP2, band interpolation and Boltzmann transport, 4 runs (9 atoms, 23 bands): from 17 s (78 irreducible k-points) to 31 s (1,170 irreducible k-points) on 4 vCPUs (Intel Xeon), summing to 88 s.", "Together these used 1.8 vCPU-hours."]}}